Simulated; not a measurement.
{"formula": "NbV2Pt", "space_group": "P4_2/mmc", "property": "optical response and colour of a metal", "method": {"name": "r²SCAN", "program": "dft", "known_error": "In our tests on 21 metals, its reflectance near 633 nm missed the measured one by 4 percentage points in the median, but by 19 to 28 in copper, TiN and AuAl₂, and in an earlier test by 38 in VN."}, "notes": ["The spectrum is that of independent particles, without local fields or spin–orbit coupling. The free electrons' damping isn't calculated, but taken as 0.1 eV. The transitions between bands are smeared by 0.1 eV, and their lifetimes, which would smooth peaks and dips, are left out.", "A reflectance is a flat surface's at normal incidence, and the colour is that of its mirror reflection in daylight. They and ε are means over polarisations. The film is free-standing and has that mean ε, and the sunlight is AM1.5G. The sphere is far smaller than the wavelength, and a value for a range is a mean over photon energy.", "These are the figures of the magnetic order that is given, and can change much with that order. The plasma energy and colour can be far off if the moments are false. Its magnetic order, with its orbitals, has less symmetry than the structure, and so adds to any difference between polarisations. Domains, or warmth, would average that part out.", "The lowest plasmon is taken as the first energy at which ε₁ rises through zero with an ε₂ under 2, or under 5 if that zero is sharp. The strongest peak of energy loss can lie far higher. Over 8 eV ε₁ often grazes zero, so the plasmon can be many eV wide, and another zero could have counted. Its energy hasn't been tested against measurement.", "The remaining notes are on the crystal's structure and ground state.", "r²SCAN can give a metal moments that are too large, or that the real one lacks, and can choose the wrong order."], "values": {"unscreened_plasma_energy_of_free_electrons_eV": 2.6, "least_unscreened_plasma_energy_over_polarisations_eV": 2.14, "polarisation_of_plasmon_and_onset": "along c", "lowest_plasmon_eV": 14.02, "interband_onset_eV": null, "reflectance_percent": {"450 nm": 62, "550 nm": 64, "633 nm": 64, "650 nm": 65}, "permittivity_at_633_nm": {"ε1": -4.4, "ε2": 34}, "interband_ε2": {"0.5 eV": 124, "0.75 eV": 71, "1 eV": 57, "1.25 eV": 49, "1.5 eV": 48, "2 eV": 33, "3 eV": 17, "5 eV": 10}, "plasmonic_quality_−ε1/ε2_at_633_nm": 0.13, "colour_CIELAB": {"L*": 84, "a*": -1, "b*": 2, "C*": 2}, "sunlight_absorbed_by_an_opaque_piece_percent": 35, "daylight_through_a_10_nm_film_percent": 13, "width_of_hyperbolic_range_eV": 0.0, "absorption_of_a_small_sphere_in_water_um2_per_um3": {"400 to 700 nm": 11, "700 to 1350 nm": 2.9}, "mean_interband_ε2_from_800_to_2500_nm": 64}, "structure": {"cell": {"a": 4.929, "c": 5.013}, "sites": [["Nb", "2e", 0, 0, 0.25], ["V", "4k", 0.251, 0.5, 0.5], ["Pt", "2c", 0, 0.5, 0]], "relaxed_in": "r²SCAN", "starting_structure": "a calculated one from the Open Quantum Materials Database"}, "ground_state": {"method": "r²SCAN", "program": "dft", "energy_above_hull_meV_per_atom": 45, "magnetic_order": "antiferromagnetic"}, "notes_on_the_results": {"notes": ["The free electrons' plasma energy is 2.60 eV (2.4 across c and 2.9 along c). The plasmon is given for light polarised along c, where the crystal conducts best. That polarisation's ε₁ first rises through zero at 0.16 eV, but with an ε₂ of 391 that is too damped to count as a plasmon. The lowest zero that is sharp, or has little loss, is the plasmon at 14.02 eV.", "For light polarised along c, the ε₂ of the transitions between bands is already over 1 at 0.3 eV, the lowest energy that is looked at, so no onset is given. A clear window, in which it stays under 1 just above the plasmon, is looked for only where the plasmon lies under 5 eV.", "At 633 nm, by axis, ε is 0.42 + 33i across c and −14 + 35i along c. Depending on the polarisation, the reflectance runs from 60 to 70%, a contrast of 10 points.", "The absorption of a small sphere of it in water has no strong, clear peak between 0.5 and 5 eV, but rises to 50 μm² per μm³ by 5 eV. The sphere's plasmon needs ε₁ near −3.5 and a small ε₂.", "From 0.39 eV to 1.02 eV, ε₁ is negative for one polarisation and positive for another, and that is the widest of several such stretches. But to count as hyperbolic it has to be larger in size than ε₂ in both, and no such range is 0.05 eV wide. Within that stretch it comes nearest at 0.66 eV, where ε is 6.9 + 74i across c and −20 + 98i along c."]}, "run_times": {"this_property": ["r²SCAN single point with independent-particle optics (8 atoms, 700 k-points, 175-point k-mesh for the optics, 136 bands, k·p interpolation between the k-points, spin-polarised): 2.6 min on 16 vCPUs (Intel Xeon)."]}}